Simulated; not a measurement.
{"formula": "CaSc3Pt4", "space_group": "P4/mmm", "property": "optical response and colour of a metal", "method": {"name": "r²SCAN", "program": "dft", "known_error": "In our tests on 21 metals, its reflectance near 633 nm missed the measured one by 4 percentage points in the median, but by 19 to 28 in copper, TiN and AuAl₂, and in an earlier test by 38 in VN."}, "notes": ["The spectrum is that of independent particles, without local fields or spin–orbit coupling. The free electrons' damping isn't calculated, but taken as 0.1 eV. The transitions between bands are smeared by 0.1 eV, and their lifetimes, which would smooth peaks and dips, are left out.", "A reflectance is a flat surface's at normal incidence, and the colour is that of its mirror reflection in daylight. They and ε are means over polarisations. The film is free-standing and has that mean ε, and the sunlight is AM1.5G. The sphere is far smaller than the wavelength, and a value for a range is a mean over photon energy.", "The lowest plasmon is taken as the first energy at which ε₁ rises through zero with an ε₂ under 2, or under 5 if that zero is sharp. The strongest peak of energy loss can lie far higher. Over 8 eV ε₁ often grazes zero, so the plasmon can be many eV wide, and another zero could have counted. Its energy hasn't been tested against measurement."], "caution": "The crystal's structure or ground state is in some doubt; see the notes after the results.", "structure": {"cell": {"a": 4.687, "c": 6.686}, "sites": [["Ca", "1a", 0, 0, 0], ["Sc", "1b", 0, 0, 0.5], ["Sc", "1c", 0.5, 0.5, 0], ["Sc", "1d", 0.5, 0.5, 0.5], ["Pt", "4i", 0, 0.5, 0.2671]], "relaxed_in": "r²SCAN", "starting_structure": "a calculated one from the Alexandria database"}, "values": {"unscreened_plasma_energy_of_free_electrons_eV": 6.61, "polarisation_of_plasmon_and_onset": "none, as they are those of the mean ε", "lowest_plasmon_eV": 11.31, "interband_onset_eV": null, "reflectance_percent": {"450 nm": 33, "550 nm": 58, "633 nm": 63, "650 nm": 64}, "permittivity_at_633_nm": {"ε1": -7.5, "ε2": 8.9}, "interband_ε2": {"0.5 eV": 33, "0.75 eV": 11, "1 eV": 17, "1.25 eV": 15, "1.5 eV": 9.3, "2 eV": 8.2, "3 eV": 3.9, "5 eV": 14}, "plasmonic_quality_−ε1/ε2_at_633_nm": 0.84, "colour_CIELAB": {"L*": 80, "a*": -4, "b*": 25, "C*": 25}, "sunlight_absorbed_by_an_opaque_piece_percent": 33, "daylight_through_a_10_nm_film_percent": 47, "width_of_hyperbolic_range_eV": 0.0, "absorption_of_a_small_sphere_in_water_um2_per_um3": {"400 to 700 nm": 35, "700 to 1350 nm": 5.0}, "mean_interband_ε2_from_800_to_2500_nm": 15}, "ground_state": {"method": "r²SCAN", "program": "dft", "energy_above_hull_meV_per_atom": 47, "magnetic_order": "none"}, "notes_on_the_results": {"notes": ["The free electrons' plasma energy is 6.61 eV (6.6 across c and 6.7 along c). The mean ε₁ first rises through zero at 2.84 eV, but with an ε₂ of 4.3 that is too damped to count as a plasmon. With such a loss a zero counts only if its width is under a fifth of its energy, and this one's width is 0.96 eV. The lowest zero that is sharp, or has little loss, is the plasmon at 11.31 eV.", "Up to 8 eV, the mean ε₂ of the transitions between bands has local peaks of 17 at 1.1 eV and 15 at 4.7 eV. It is already over 1 at 0.3 eV, the lowest energy that is looked at, so no onset is given. A clear window, in which it stays under 1 just above the plasmon, is looked for only where the plasmon lies under 5 eV.", "At 633 nm, depending on the polarisation, it reflects 64% across c and 60% along c, a contrast of 4 points.", "Between 0.5 and 5 eV, a small sphere of it in water absorbs with its most prominent peak at 2.61 eV, where its cross-section for each volume is 51 μm² per μm³ and ε is −1.9 + 4.8i. The sphere's plasmon needs ε₁ near −3.5 and a small ε₂.", "From 4.86 eV to 5.16 eV, ε₁ is negative for one polarisation and positive for another. But to count as hyperbolic it has to be larger in size than ε₂ in both, and no such range is 0.05 eV wide. Within that stretch it comes nearest at 5.00 eV, where ε is −2.4 + 15i across c and 1.7 + 13i along c.", "The remaining notes are on the crystal's structure and ground state.", "Another structure of this formula, one built by analogy with a form of LiSc₃Pt₄, in space group P4/mmm too but with its atoms arranged differently, lies 47 meV per atom below the crystal."]}, "run_times": {"this_property": ["r²SCAN single point with independent-particle optics (8 atoms, 392 k-points, 196-point k-mesh for the optics, 144 bands, k·p interpolation between the k-points): 42 s on 4 vCPUs (AMD EPYC)."]}}